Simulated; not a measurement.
{"formula": "Na2AgMnBr5", "space_group": "Cmc2_1", "property": "electric field gradients and quadrupole couplings", "method": {"name": "r²SCAN+U+rVV10 (U = 1.7 eV on Mn)", "program": "dft", "known_error": "In our tests on 74 crystals, none a known magnet or with a U, 83 quadrupole couplings lay typically 10% from the measured ones, but small ones can be far off, and in four salts with nearly degenerate d orbitals Fe's Mössbauer splittings were mostly 1.6 to 3 times too large."}, "notes": ["The gradients are for atoms at rest. Vzz is the tensor's principal value of largest size. A coupling is the size of eQVzz/h, for the isotope's tabulated quadrupole moment Q (Stone, IAEA, INDC(NDS)-0833, 2021). A site's number counts its element's sites in the structure's order.", "The gradients are those of the magnetic state, whose order, uneven filling of the orbitals or slight distortion can give a site a gradient or an asymmetry that the structure's symmetry forbids. Where it makes a site's atoms differ, the largest is given. An NQR line leaves out the hyperfine field of that order, which would split it.", "The remaining notes are on the crystal's structure and ground state.", "In our tests on five chlorides and bromides, the gap in r²SCAN with a U was up to 1.5 eV too narrow.", "r²SCAN+U+rVV10 can choose the wrong magnetic order, or give one to a crystal that really has none."], "caution": "Some of these results are doubtful; see the notes after them.", "structure": {"cell": {"a": 4.075, "b": 19.779, "c": 11.728}, "sites": [["Na", "4a", 0, 0.0948, 0], ["Na", "4a", 0, 0.111, 0.3575], ["Ag", "4a", 0, 0.2293, 0.6942], ["Mn", "4a", 0, 0.4055, 0.1555], ["Br", "4a", 0, 0.0314, 0.7343], ["Br", "4a", 0, 0.3215, 0.3378], ["Br", "4a", 0, 0.3014, 0.0229], ["Br", "4a", 0, 0.363, 0.6805], ["Br", "4a", 0, 0.5187, 0.4716]], "relaxed_in": "r²SCAN+U+rVV10 (U = 1.7 eV on Mn)", "starting_structure": "a calculated one from the Alexandria database"}, "values": {"sites": {"Na1": {"Vzz_1e21_V_per_m2": 0.34, "asymmetry": 0.35, "isotope": "23Na", "quadrupole_coupling_size_MHz": 0.846, "highest_NQR_line_MHz": 0.432}, "Na2": {"Vzz_1e21_V_per_m2": 0.55, "asymmetry": 0.3, "isotope": "23Na", "quadrupole_coupling_size_MHz": 1.38, "highest_NQR_line_MHz": 0.702}, "Ag": {"Vzz_1e21_V_per_m2": 3.01, "asymmetry": 0.92}, "Mn": {"Vzz_1e21_V_per_m2": 2.2, "asymmetry": 0.19, "isotope": "55Mn", "quadrupole_coupling_size_MHz": 17.5, "highest_NQR_line_MHz": 5.22}, "Br1": {"Vzz_1e21_V_per_m2": -16.7, "asymmetry": 0.19, "Vzz_axis": "at 88° to its shortest bond (to Mn)", "isotope": "79Br", "quadrupole_coupling_size_MHz": 124, "highest_NQR_line_MHz": 62.5}, "Br2": {"Vzz_1e21_V_per_m2": -6.35, "asymmetry": 0.68, "Vzz_axis": "along b", "isotope": "79Br", "quadrupole_coupling_size_MHz": 47.4, "highest_NQR_line_MHz": 25.5}, "Br3": {"Vzz_1e21_V_per_m2": -7.87, "asymmetry": 0.86, "Vzz_axis": "at 72° to its shortest bond (to Mn)", "isotope": "79Br", "quadrupole_coupling_size_MHz": 58.7, "highest_NQR_line_MHz": 32.8}, "Br4": {"Vzz_1e21_V_per_m2": 9.13, "asymmetry": 0.11, "Vzz_axis": "towards a neighbouring Ag", "isotope": "79Br", "quadrupole_coupling_size_MHz": 68.1, "highest_NQR_line_MHz": 34.1}, "Br5": {"Vzz_1e21_V_per_m2": 8.33, "asymmetry": 0.07, "Vzz_axis": "at 14° to its shortest bond (to Mn)", "isotope": "79Br", "quadrupole_coupling_size_MHz": 62.2, "highest_NQR_line_MHz": 31.1}}}, "ground_state": {"method": "r²SCAN+U+rVV10", "program": "dft", "energy_above_hull_meV_per_atom": 62, "magnetic_order": "antiferromagnetic"}, "notes_on_the_results": {"notes": ["By Löwdin's projections, Br1's p orbital along the axis of Vzz holds 1.94 electrons, and the two across it 1.83 each on average; Br4's p orbital along the axis of Vzz holds 1.85 electrons, and the two across it 1.92 each on average; Br5's p orbital along the axis of Vzz holds 1.85 electrons, and the two across it 1.92 each on average. These counts move charge from anions to cations, so they compare only between sites with like neighbours, and to about 0.03 electron. In our tests an imbalance of under 0.2 electron followed the gradient poorly.", "Where the asymmetry is near 1, Vzz's sign and axis say little.", "The remaining notes are on the crystal's structure and ground state.", "The crystal's relaxation moved far from the starting structure."]}, "run_times": {"this_property": ["r²SCAN+U+rVV10 single point with electric field gradients (36 atoms, 40 k-points, spin-polarised): 2.5 min on 16 vCPUs (Intel Xeon).", "r²SCAN+U+rVV10 single point (36 atoms, 40 k-points, spin-polarised): 58 s on 16 vCPUs (AMD EPYC).", "Together these used 56 vCPU-minutes."]}}